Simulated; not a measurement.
{"formula": "Ca4IrAg", "space_group": "C2/c", "property": "optical response and colour of a metal", "method": {"name": "r²SCAN", "program": "dft", "known_error": "In our tests on 21 metals, its reflectance near 633 nm missed the measured one by 4 percentage points in the median, but by 19 to 28 in copper, TiN and AuAl₂, and in an earlier test by 38 in VN."}, "notes": ["The spectrum is that of independent particles, without local fields or spin–orbit coupling. The free electrons' damping isn't calculated, but taken as 0.1 eV. The transitions between bands are smeared by 0.1 eV, and their lifetimes, which would smooth peaks and dips, are left out.", "A reflectance is a flat surface's at normal incidence, and the colour is that of its mirror reflection in daylight. They and ε are means over polarisations. The film is free-standing and has that mean ε, and the sunlight is AM1.5G. The sphere is far smaller than the wavelength, and a value for a range is a mean over photon energy.", "The lowest plasmon is taken as the first energy at which ε₁ rises through zero with an ε₂ under 2, or under 5 if that zero is sharp. The strongest peak of energy loss can lie far higher. Over 8 eV ε₁ often grazes zero, so the plasmon can be many eV wide, and another zero could have counted. Its energy hasn't been tested against measurement."], "structure": {"cell": {"a": 9.292, "b": 13.629, "c": 6.406, "beta": 121.04}, "sites": [["Ca", "8f", 0.1153, 0.1692, 0.0856], ["Ca", "8f", 0.2126, 0.4376, 0.2903], ["Ir", "4e", 0, 0.0009, 0.25], ["Ag", "4e", 0, 0.6368, 0.25]], "relaxed_in": "r²SCAN", "starting_structure": "a guess, made by putting other elements into another crystal's structure, and relaxing or resizing it with learned potentials"}, "values": {"unscreened_plasma_energy_of_free_electrons_eV": 2.89, "least_unscreened_plasma_energy_over_polarisations_eV": 2.59, "polarisation_of_plasmon_and_onset": "in the direction in which the crystal conducts best", "lowest_plasmon_eV": 8.96, "interband_onset_eV": null, "reflectance_percent": {"450 nm": 46, "550 nm": 56, "633 nm": 59, "650 nm": 60}, "permittivity_at_633_nm": {"ε1": -6.2, "ε2": 10}, "interband_ε2": {"0.5 eV": 60, "0.75 eV": 45, "1 eV": 31, "1.25 eV": 24, "1.5 eV": 17, "2 eV": 9.8, "3 eV": 5.2, "5 eV": 3.6}, "plasmonic_quality_−ε1/ε2_at_633_nm": 0.62, "colour_CIELAB": {"L*": 80, "a*": -1, "b*": 10, "C*": 10}, "sunlight_absorbed_by_an_opaque_piece_percent": 39, "daylight_through_a_10_nm_film_percent": 44, "width_of_hyperbolic_range_eV": 0.0, "absorption_of_a_small_sphere_in_water_um2_per_um3": {"400 to 700 nm": 37, "700 to 1350 nm": 6.7}, "mean_interband_ε2_from_800_to_2500_nm": 33}, "ground_state": {"method": "r²SCAN", "program": "dft", "energy_above_hull_meV_per_atom": 1, "magnetic_order": "none"}, "notes_on_the_results": {"notes": ["The free electrons' plasma energy is 2.89 eV (3.4 at 15° from c, 2.6 at 16° from a and 2.6 at 3° from b). The plasmon is given for light polarised in the direction in which the crystal conducts best. That polarisation's ε₁ first rises through zero at 4.24 eV, but with an ε₂ of 2.9 that is too damped to count as a plasmon. With such a loss a zero counts only if its width is under a fifth of its energy, and this one's width is 1.22 eV. The lowest zero that is sharp, or has little loss, is the plasmon at 8.96 eV.", "For light polarised in the direction in which the crystal conducts best, the ε₂ of the transitions between bands is already over 1 at 0.3 eV, the lowest energy that is looked at, so no onset is given. A clear window, in which it stays under 1 just above the plasmon, is looked for only where the plasmon lies under 5 eV.", "At 633 nm, depending on the polarisation, the reflectance runs from 56 to 64%, a contrast of 8 points.", "Between 0.5 and 5 eV, a small sphere of it in water absorbs with its most prominent peak at 3.76 eV, where its cross-section for each volume is 77 μm² per μm³ and ε is −2.3 + 3.1i for the polarisation that absorbs most. The sphere's plasmon needs ε₁ near −3.5 and a small ε₂.", "From 3.81 eV to 4.57 eV, ε₁ is negative for one polarisation and positive for another. But to count as hyperbolic it has to be larger in size than ε₂ in both, and no such range is 0.05 eV wide. Within that stretch it comes nearest at 4.34 eV, where ε is −0.61 + 4.3i at 12° from a and 0.59 + 4.2i at 42° from c.", "The remaining notes are on the crystal's structure and ground state.", "The crystal's relaxation began in space group P-1 with 12 atoms in the primitive cell, and ended within 0.03 Å of the higher symmetry of space group C2/c."]}, "run_times": {"this_property": ["r²SCAN single point with independent-particle optics (12 atoms, 210 k-points, 223 bands, k·p interpolation between the k-points): 71 s on 16 vCPUs (AMD EPYC)."]}}